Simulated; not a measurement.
{"formula": "Mg14MnCrO16", "space_group": "Pmmm", "property": "band gap", "method": {"name": "HSE06, without phonons or spin–orbit coupling", "program": "dft", "known_error": "In our tests on 44 magnetic insulators of 3d metals, HSE06 missed the measured gap, mostly an edge of absorption, by 0.7 eV on average, and was usually too wide."}, "notes": ["Excitations within a partly filled d shell can absorb light far below this gap.", "The remaining notes are on the crystal's structure and ground state.", "r²SCAN+U can choose the wrong magnetic order, or give one to a crystal that really has none."], "caution": "The crystal's structure or ground state is in some doubt; see the notes after the results.", "values": {"band_gap_eV": 2.59, "gap_type": null, "least_direct_gap_eV": null, "sizes_of_the_largest_moments_within_atomic_spheres_μB": {"Mn": 4.15, "Cr": 3.13}}, "structure": {"cell": {"a": 4.22, "b": 8.42, "c": 8.57}, "sites": [["Mg", "1a", 0, 0, 0], ["Mg", "1e", 0, 0.5, 0], ["Mg", "2o", 0.5, 0.2501, 0], ["Mg", "2p", 0.5, 0.2518, 0.5], ["Mg", "2s", 0.5, 0, 0.2474], ["Mg", "2t", 0.5, 0.5, 0.2461], ["Mg", "4u", 0, 0.252, 0.2464], ["Mn", "1c", 0, 0, 0.5], ["Cr", "1g", 0, 0.5, 0.5], ["O", "1b", 0.5, 0, 0], ["O", "1d", 0.5, 0, 0.5], ["O", "1f", 0.5, 0.5, 0], ["O", "1h", 0.5, 0.5, 0.5], ["O", "2m", 0, 0.2478, 0], ["O", "2n", 0, 0.257, 0.5], ["O", "2q", 0, 0, 0.2438], ["O", "2r", 0, 0.5, 0.2346], ["O", "4v", 0.5, 0.2498, 0.2512]], "relaxed_in": "r²SCAN+U (U = 1.7 eV on Mn and 1 eV on Cr)", "starting_structure": "a calculated one from the Materials Project"}, "ground_state": {"method": "r²SCAN+U", "program": "dft", "energy_above_hull_meV_per_atom": 47, "band_gap_eV": 1.49, "magnetic_order": "antiferromagnetic"}, "notes_on_the_results": {"notes": ["Whether the gap is direct is left open, since the calculated cell, of 64 atoms, is nearly 32 copies of a smaller one, whose bands it folds together.", "The remaining notes are on the crystal's structure and ground state.", "The lowest calculated mixture of competing phases rests on the fitted energy of Mn, with which that metal's compounds are usually off by 0.1 eV for each of its atoms, and seldom by over 0.3. Alloys and other metal-rich compounds of Mn are left out in r²SCAN+U, and one of them might lower the mixture.", "In rougher runs, whose k-points may differ, another magnetic order lies only 0.2 meV per Mn or Cr atom below the one that is given, and has a gap in r²SCAN+U that is about 0.5 eV narrower."]}, "run_times": {"this_property": ["HSE06 single point with band energies (64 atoms, 15 k-points, bands at 7 k-points, spin-polarised): 1.7 min on 32 vCPUs (AMD EPYC)."]}}